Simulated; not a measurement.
{"formula": "CsHgCo2Br8", "space_group": "R-3", "property": "relaxed structure and formation energy", "method": {"name": "r²SCAN+U+rVV10 (U = 2.3 eV on Co)", "program": "dft", "known_error": "On oxides and halides with a U in our tests, it missed measured formation enthalpies by 0.03 eV per atom and volumes by 2% on average. Its competing phases and elements may have used any of our builds. Put on one zero, their energies agreed within 0.13 meV per atom in nine of ten, but about one magnetic run in fifty ended in another state."}, "notes": ["A learned potential took the relaxation's first steps, and DFT finished it. No distortion of lower symmetry was looked for, except any that an order of spins or orbitals brings, so the crystal may be unstable against one.", "The values with spin–orbit coupling rest on a further run, with no atom moved and the spins started along c. All the others leave it out.", "The hull is built from a list of measured and predicted phases of these elements, in the same method. Most of those were relaxed by a learned potential and then loosely by DFT, which in a few left the potential's cell as it was.", "The energies of the metals with a U, and of O₂, F₂ and Cl₂, each have a shift that is fitted to measured formation enthalpies.", "The states at the Fermi level are averaged over about 0.1 eV.", "A label such as Br1 counts that element's sites, in the structure's order.", "The formation energy is relative to bcc Cs, solid Hg, Co's fitted energy and solid Br₂.", "Our list of phases has no other structure of this formula, so none was compared.", "r²SCAN+U+rVV10 can choose the wrong magnetic order, or give one to a crystal that really has none."], "caution": "Some of these results are doubtful; see the notes after them.", "structure": {"cell": {"a": 6.658, "c": 28.684}, "sites": [["Cs", "3a", 0, 0, 0], ["Hg", "3b", 0, 0, 0.5], ["Co", "6c", 0, 0, 0.2485], ["Br", "6c", 0, 0, 0.3311], ["Br", "18f", -0.0179, 0.3315, 0.4434]], "relaxed_in": "r²SCAN+U+rVV10 (U = 2.3 eV on Co)", "before_relaxation": {"source": "a calculated one from the Alexandria database", "space_group": "R-3", "cell": {"a": 6.861, "c": 30.53}, "sites": [["Cs", "3a", 0, 0, 0], ["Hg", "3b", 0, 0, 0.5], ["Co", "6c", 0, 0, 0.2461], ["Br", "6c", 0, 0, 0.3222], ["Br", "18f", 0.0026, 0.3426, 0.4445]]}}, "values": {"formation_energy_eV_per_atom": -0.746, "energy_above_hull_meV_per_atom": 95, "band_gap_eV": 0.0, "states_at_fermi_level_per_eV_per_atom": 0.89, "unenhanced_sommerfeld_coefficient_mJ_per_K2_per_mol_of_atoms": 2.1, "density_g_per_cm3": 4.93, "volume_Å3_per_atom": 30.59, "magnetic_order": "antiferromagnetic", "kind_of_order_is_decided_in_this_method": true, "net_moment_μB_per_formula_unit": 0.0, "formation_energy_with_spin_orbit_eV_per_atom": -0.744, "band_gap_with_spin_orbit_eV": 0.0, "states_at_fermi_level_with_spin_orbit_per_eV_per_atom": 0.95, "dimensions_of_bonding": 3, "is_polar": false, "nearest_neighbours_Å": {"Co–Br": 2.37, "Hg–Br": 2.79, "Cs–Br": 3.79}, "neighbours": {"Cs": "12 Br (6 at 3.79 and 6 at 3.84 Å) [CsBr₁₂ cuboctahedron]", "Hg": "6 Br at 2.79 Å [HgBr₆ octahedron]", "Co": "4 Br (1 at 2.37 and 3 at 2.40 Å) [CoBr₄ tetrahedron]", "Br1": "1 Co at 2.37 Å and 3 Cs at 3.84 Å", "Br2": "1 Co at 2.40 Å, 1 Hg at 2.79 Å (Co–Br–Hg 120°) and 1 Cs at 3.79 Å"}, "lowest_mixture_of_other_formulas": [{"formula": "CoBr2", "space_group": "P-3m1", "share_of_atoms": 0.383, "formation_energy_eV_per_atom": -0.679, "structure_is_from": "the Materials Project"}, {"formula": "CsHg5Br11", "space_group": "C2/m", "share_of_atoms": 0.283, "formation_energy_eV_per_atom": -0.735, "structure_is_by_analogy": true}, {"formula": "CsCoBr3", "space_group": "P6_3/mmc", "share_of_atoms": 0.194, "formation_energy_eV_per_atom": -1.277, "structure_is_by_analogy": true}, {"formula": "CsBr4", "space_group": "P2_1/c", "share_of_atoms": 0.139, "formation_energy_eV_per_atom": -0.894, "structure_is_by_analogy": true}], "energy_above_that_mixture_meV_per_atom": 95}, "notes_on_the_results": {"notes": ["Through its 6 Br, Hg shares corners with 6 Co. Through its 4 Br, Co shares corners with 3 Hg. That count leaves out Cs.", "Occupations of the d shells' natural orbitals, out of 1 for each spin, with U = 2.3 eV on Co: Co, majority 1.00 × 2, 0.99 × 3 and minority 0.97, 0.95, 0.15, 0.13 × 2.", "The electrons with a U may settle in several states, and this is the lowest that a search found in this cell.", "Its Fermi level lies about 0.1 eV below a gap of about 2.2 eV, with 2 holes between them for every 24 atoms.", "The crystal comes out as a metal with its U, which suits insulators: a U favours moments, and an order of charges or orbitals that would open a gap can be missed."]}, "run_times": {"relaxation_and_ground_state": ["The learned potential PET-OMat, first guess at the structure, which DFT may not use (12 atoms): 8 s on 4 vCPUs (Intel Xeon).", "r²SCAN+U+rVV10 single point, 6 runs (12 atoms, spin-polarised): from 16 s (25 k-points) to 32 s (49 k-points, light settings) on 4 vCPUs (Intel Xeon), summing to 2.2 min.", "r²SCAN+U+rVV10 single point, 16 runs (spin-polarised): from 4 s (12 atoms, 64 k-points, light settings) to 3.2 min (24 atoms, 128 k-points) on 16 vCPUs, summing to 10 min.", "r²SCAN+U+rVV10 search for the lowest filling of the orbitals (12 atoms, 16 k-points, spin-polarised, light settings): 17 min on 4 vCPUs (Intel Xeon).", "r²SCAN+U+rVV10 search for the lowest filling of the orbitals (24 atoms, 6 k-points, spin-polarised, light settings): 20 s on 16 vCPUs (Intel Xeon).", "r²SCAN+U+rVV10 relaxation (12 atoms, 108 k-points, spin-polarised, 6 steps): 20 s on 16 vCPUs (Intel Xeon).", "r²SCAN+U+rVV10 single point (12 atoms, 49 k-points, light settings): 28 s on 4 vCPUs (Intel Xeon).", "r²SCAN+U+rVV10 single point with band energies (24 atoms, 128 k-points, bands at 211 k-points, spin-polarised): 3.1 min on 16 vCPUs (Intel Xeon).", "r²SCAN+U+rVV10 single point with density of states (24 atoms, 40 k-points, 320-point k-mesh for the density of states, spin-polarised): 1.8 min on 16 vCPUs (Intel Xeon).", "r²SCAN+U+rVV10+SOC single point with density of states (24 atoms, 40 k-points, 320-point k-mesh for the density of states): 2.9 min on 16 vCPUs (AMD EPYC).", "Together these used 6.3 vCPU-hours."]}}